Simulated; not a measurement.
{"formula": "Ca5Pd6Si6", "space_group": "Im-3m", "property": "optical response and colour of a metal", "method": {"name": "r²SCAN", "program": "dft", "known_error": "In our tests on 21 metals, its reflectance near 633 nm missed the measured one by 4 percentage points in the median, but by 19 to 28 in copper, TiN and AuAl₂, and in an earlier test by 38 in VN."}, "notes": ["The spectrum is that of independent particles, without local fields or spin–orbit coupling. The free electrons' damping isn't calculated, but taken as 0.1 eV. The transitions between bands are smeared by 0.1 eV, and their lifetimes, which would smooth peaks and dips, are left out.", "A reflectance is a flat surface's at normal incidence, and the colour is that of its mirror reflection in daylight. They and ε are means over polarisations. The film is free-standing and has that mean ε, and the sunlight is AM1.5G. The sphere is far smaller than the wavelength, and a value for a range is a mean over photon energy. The dip is the lowest clear local minimum from 390 to 750 nm, and its place is only rough.", "The lowest plasmon is taken as the first energy at which ε₁ rises through zero with an ε₂ under 2, or under 5 if that zero is sharp. The strongest peak of energy loss can lie far higher. Over 8 eV ε₁ often grazes zero, so the plasmon can be many eV wide, and another zero could have counted. Its energy hasn't been tested against measurement."], "structure": {"cell": {"a": 8.682}, "sites": [["Ca", "2a", 0, 0, 0], ["Ca", "8c", 0.25, 0.25, 0.25], ["Pd", "12d", 0.25, 0, 0.5], ["Si", "12e", 0.3573, 0, 0]], "relaxed_in": "r²SCAN", "starting_structure": "a guess, made by putting other elements into another crystal's structure, and relaxing or resizing it with learned potentials"}, "values": {"unscreened_plasma_energy_of_free_electrons_eV": 3.82, "lowest_plasmon_eV": 14.07, "interband_onset_eV": null, "reflectance_percent": {"450 nm": 46, "550 nm": 43, "633 nm": 34, "650 nm": 33}, "permittivity_at_633_nm": {"ε1": 6.6, "ε2": 8.7}, "dip_in_reflectance": {"wavelength_nm": 660, "reflectance_percent": 33}, "interband_ε2": {"0.5 eV": 19, "0.75 eV": 31, "1 eV": 13, "1.25 eV": 9.9, "1.5 eV": 12, "2 eV": 9.1, "3 eV": 9.3, "5 eV": 5.5}, "colour_CIELAB": {"L*": 71, "a*": -9, "b*": -5, "C*": 10}, "sunlight_absorbed_by_an_opaque_piece_percent": 52, "daylight_through_a_10_nm_film_percent": 32, "absorption_of_a_small_sphere_in_water_um2_per_um3": {"400 to 700 nm": 18, "700 to 1350 nm": 11}, "mean_interband_ε2_from_800_to_2500_nm": 19}, "ground_state": {"method": "r²SCAN", "program": "dft", "energy_above_hull_meV_per_atom": 0, "magnetic_order": "none"}, "notes_on_the_results": {"notes": ["The mean ε₁ first rises through zero at 1.29 eV, but with an ε₂ of 11 that is too damped to count as a plasmon. The lowest zero that is sharp, or has little loss, is the plasmon at 14.07 eV.", "Up to 8 eV, the mean ε₂ of the transitions between bands has local peaks of 41 at 0.7 eV and 18 at 2.4 eV. It is already over 1 at 0.3 eV, the lowest energy that is looked at, so no onset is given. A clear window, in which it stays under 1 just above the plasmon, is looked for only where the plasmon lies under 5 eV.", "Between 0.5 and 5 eV, a small sphere of it in water absorbs with its most prominent peak at 1.65 eV, where its cross-section for each volume is 15 μm² per μm³ and ε is 1.4 + 9.6i. By 5 eV that cross-section has risen further, to 75. The sphere's plasmon needs ε₁ near −3.5 and a small ε₂."]}, "run_times": {"this_property": ["r²SCAN single point with independent-particle optics (17 atoms, 6×6×6 k-mesh, 242 bands, k·p interpolation between the k-points): 1.8 min on 4 vCPUs (AMD EPYC)."]}}